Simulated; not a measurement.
{"formula": "Ca2FeNi3Ge4", "space_group": "P-4m2", "property": "electric field gradients and quadrupole couplings", "method": {"name": "r²SCAN", "program": "our DFT code", "known_error": "In our tests on 74 crystals, none a known magnet or with a U, 83 quadrupole couplings lay typically 10% from the measured ones, but small ones can be far off, and in four salts with nearly degenerate d orbitals Fe's Mössbauer splittings were mostly 1.6 to 3 times too large."}, "notes": ["The gradients are for atoms at rest. Vzz is the tensor's principal value of largest size. A coupling is the size of eQVzz/h, for the isotope's tabulated quadrupole moment Q (Stone, IAEA, INDC(NDS)-0833, 2021). A site's number counts its element's sites in the structure's order.", "The remaining notes are on the crystal's structure and ground state.", "r²SCAN puts the magnetic metals Cr, Fe and Co too low in energy beside many of their compounds, so one that has been made can seem unstable, most of all where that element is among its competing phases.", "r²SCAN can give a metal moments that are too large, or that the real one lacks, and can choose the wrong order."], "caution": "Some of these results are doubtful; see the notes after them.", "values": {"sites": {"Ca": {"Vzz_1e21_V_per_m2": 0.93, "asymmetry": 0.06, "Vzz_axis": "along c", "isotope": "43Ca", "quadrupole_coupling_size_MHz": 0.921, "highest_NQR_line_MHz": 0.197}, "Fe": {"Vzz_1e21_V_per_m2": 0.37, "asymmetry": 0.43}, "Ni1": {"Vzz_1e21_V_per_m2": 0.41, "asymmetry": 0.96, "isotope": "61Ni", "quadrupole_coupling_size_MHz": 1.59, "highest_NQR_line_MHz": 0.911}, "Ni2": {"Vzz_1e21_V_per_m2": -3.26, "asymmetry": 0.07, "isotope": "61Ni", "quadrupole_coupling_size_MHz": 12.8, "highest_NQR_line_MHz": 6.38}, "Ge1": {"Vzz_1e21_V_per_m2": -9.14, "asymmetry": 0.05, "isotope": "73Ge", "quadrupole_coupling_size_MHz": 43.3, "highest_NQR_line_MHz": 7.22}, "Ge2": {"Vzz_1e21_V_per_m2": -9.9, "asymmetry": 0.04, "isotope": "73Ge", "quadrupole_coupling_size_MHz": 46.9, "highest_NQR_line_MHz": 7.82}, "Ge3": {"Vzz_1e21_V_per_m2": 3.96, "asymmetry": 0.46, "isotope": "73Ge", "quadrupole_coupling_size_MHz": 18.8, "highest_NQR_line_MHz": 3.07}}}, "structure": {"cell": {"a": 4.037, "c": 10.019}, "sites": [["Ca", "2g", 0, 0.5, 0.2543], ["Fe", "1a", 0, 0, 0], ["Ni", "1b", 0.5, 0.5, 0], ["Ni", "2g", 0, 0.5, 0.6263], ["Ge", "1c", 0.5, 0.5, 0.5], ["Ge", "1d", 0, 0, 0.5], ["Ge", "2g", 0, 0.5, 0.866]], "relaxed_in": "r²SCAN", "starting_structure": "a calculated one from the Alexandria database"}, "ground_state": {"method": "r²SCAN", "program": "our DFT code", "energy_above_hull_meV_per_atom": 49, "magnetic_order": "antiferromagnetic"}, "notes_on_the_results": {"notes": ["The gradient at Ni1 and Ni2 is less sure than the known error says. In our repeats of gradients over 0.3 × 10²¹ V/m² that passed our other checks, our DFT code's and VASP's sizes differed by over a quarter at 17 of 48 sites of Ni and 12 of 44 of Ir, against 4% of all others.", "At Fe, Ni1, Ni2, Ge1, Ge2 and Ge3, a coarser mesh of k-points may change the gradient by up to a quarter, or by 0.04 × 10²¹ V/m² where it is small.", "The gradients are those of the magnetic state, whose order, uneven filling of the orbitals or slight distortion can give a site a gradient or an asymmetry that the structure's symmetry forbids. Where it makes a site's atoms differ, the largest is given. Vzz runs from +0.85 to +0.93 at Ca, from −3.26 to −2.49 at Ni2 and from +2.86 to +3.96 at Ge3. An NQR line leaves out the hyperfine field of that order, which would split it.", "Where the asymmetry is near 1, Vzz's sign and axis say little.", "The remaining notes are on the crystal's structure and ground state.", "In its magnetic order, a distortion strains the crystal by up to 0.4% and shifts atoms by up to 0.02 Å, which is averaged out in the structure that is given."]}, "run_times": {"this_property": ["Our DFT code, r²SCAN single point with electric field gradients, 2 runs (20 atoms, spin-polarised): 68 s (280 k-points) and 2.1 min (600 k-points) on 16 vCPUs (AMD EPYC)."]}}